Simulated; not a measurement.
{"formula": "Ba2PCl", "space_group": "R-3m", "property": "electronic permittivity and Born charges", "method": {"name": "HSE06 perturbation theory, with the ions held, on the structure from r²SCAN+rVV10", "program": "dft", "known_error": "In our tests of HSE06 on 19 crystals without moments, the electronic permittivity was typically 2% from the measured one, and at worst 35% too low."}, "notes": ["Those differ slightly, which adds to the error of any difference between the runs, and can by itself fail a check.", "The indices and the reflectance, at normal incidence, hold well below the gap and above the vibrations, and the polarisability is by Clausius and Mossotti's relation. A single permittivity is a mean over directions, and the single index and the reflectance follow from the mean electronic permittivity. The principal indices are listed lowest first, and the birefringence is their spread.", "Tensors have x along a and y in the plane of a and b, and a Born tensor is that of the atom at its site's listed position, with a row for each direction of the field.", "The structure's stability wasn't tested in HSE06.", "The remaining notes are on the crystal's structure and ground state.", "The gap in r²SCAN+rVV10 is typically 20 to 30% too narrow, by our tests."], "caution": "Some of these results are doubtful; see the notes after them.", "structure": {"cell": {"a": 4.644, "c": 22.351}, "sites": [["Ba", "6c", 0, 0, 0.2579], ["P", "3a", 0, 0, 0], ["Cl", "3b", 0, 0, 0.5]], "relaxed_in": "r²SCAN+rVV10", "starting_structure": "a measured one from the Crystallography Open Database"}, "values": {"electronic_permittivity": 4.88, "refractive_index": 2.21, "principal_refractive_indices": [2.066, 2.278, 2.278], "birefringence": 0.212, "reflectance_below_the_gap": 0.142, "electronic_polarisability_Å3_per_formula_unit": 18.7, "electronic_permittivity_tensor": [[5.19, 0, 0], [0, 5.19, 0], [0, 0, 4.27]], "born_charges_e": [{"site": "Ba", "mean": 2.41, "tensor": [[2.6, 0, 0], [0, 2.6, 0], [0, 0, 2.05]]}, {"site": "P", "mean": -3.16, "tensor": [[-3.62, 0, 0], [0, -3.62, 0], [0, 0, -2.23]]}, {"site": "Cl", "mean": -1.67, "tensor": [[-1.57, 0, 0], [0, -1.57, 0], [0, 0, -1.88]]}]}, "ground_state": {"method": "r²SCAN+rVV10", "program": "dft", "energy_above_hull_meV_per_atom": 0, "magnetic_order": "none"}, "notes_on_the_results": {"notes": ["The field's first k-mesh was too coarse, so HSE06's response is from a finer one.", "Where the gap without exact exchange is narrow or closed, as it is here, HSE06's electronic permittivity can be far off."]}, "run_times": {"this_property": ["HSE06 single point (4 atoms, 64 k-points): 7 s on 16 vCPUs (AMD EPYC).", "HSE06 DFPT permittivity and Born charges with their ground state (4 atoms, 64 k-points): 3.6 min on 16 vCPUs (AMD EPYC).", "r²SCAN DFPT permittivity and Born charges with their ground state (4 atoms, 64 k-points): 16 s on 4 vCPUs (AMD EPYC).", "r²SCAN DFPT permittivity and Born charges with their ground state (4 atoms, 196 k-points, further k-points of its own for the field's response): 16 s on 4 vCPUs (AMD EPYC).", "HSE06 DFPT permittivity and Born charges with their ground state (4 atoms, 256 k-points, further k-points of its own for the field's response): 39 s on 32 vCPUs (AMD EPYC).", "Together these used 83 vCPU-minutes."]}}